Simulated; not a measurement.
{"material": "Pt(111) on BaF₂(110) (fluorite structure)", "family": "metal films on oxides and halides", "design": {"metal": "Pt(111)", "substrate": "BaF2(110)"}, "interface": "Pt(111) on BaF₂(110) (fluorite structure)", "metal_structure": "fcc", "model": "A clean film on a clean face, at 0 K. It is strained to a common cell with at least six of its atoms to a layer, and never to a smaller one or a multiple of that, even where the two lattices match, so it usually meets the face at many different sites. The work of adhesion is the work to part them, or twice the metal's surface energy if that is less. The contact angle follows from it by the Young–Dupré equation.", "method": "r²SCAN+rVV10 with PAW at 450 eV, in the DFT code. The learned potential PET-MAD searched for the face's reconstruction and the film's placing, and DFT relaxed the lowest that it found, with the ceramic's lower half held and the film's outer layers rigid. There is no dipole correction. Each material's crystal and surface energy, and an insulator's band edges, were calculated once beforehand, and aren't among this design's timed runs.", "check_against_measurements": {"summary": "The work of adhesion was compared with published wetting, mostly read at second hand (Harding 1970, Ogino 1973, Li 1992, Gladkikh 2015, and others). Nearly all is of liquid drops, whose works were divided by 0.78, the median ratio of the liquids' measured tensions to the calculated surface energies. On 46 pairs, changes were 0.73 J/m² off, against 0.84 for predicting none, but changes of substrate alone were no better than predicting none, and Fe, Co and Ni on silica came out about 1 J/m² too low. So the least change is supported only for a change of metal. A single contact angle, fitted to all pairs, does better, at 0.60. Pairs that reacted in the laboratory were left out, though some are allowed here, such as Ti on MgO. The angle was not scored, and the height and the barrier are unchecked. Three pairs that were found later, on Y₂O₃ and BaTiO₃, were missed by 0.4 to 0.6 J/m², and leave those figures nearly as they are. Only 16 of the listed crystals were compared, so the rest are unchecked, as are films of Sb, Bi and compounds.", "properties": {"work of adhesion": {"bar": "missed, with an error in a change of 0.73 J/m² where at most 0.45 was allowed, and 73% of signs right where 80% were needed", "least_change_taken_as_resolved": "0.8 J/m²"}}, "failed": {"a work of adhesion's change between two substrates": "an error in a change of 0.68 J/m², against a bar of 0.45 and 0.60 for predicting no change"}}, "caution": "Some of these results are doubtful; see the notes after them.", "work_of_adhesion_J_per_m2": 0.48, "work_to_part_J_per_m2": 0.48, "work_to_part_before_sides_relax_J_per_m2": 0.6, "work_to_part_by_PET_MAD_J_per_m2": 0.25, "given_back_as_sides_relax_J_per_m2": {"film": 0.01, "ceramic": 0.1}, "contact_angle_degrees": 140, "metal_surface_energy_J_per_m2": 2.1, "ceramic_surface_energy_mean_of_both_faces_J_per_m2": 0.6, "first_layer_above_highest_ceramic_atom_angstrom": 2.22, "first_layer_to_nearest_ceramic_atom": {"Pt–F": {"least_angstrom": 2.12, "mean_angstrom": 3.4, "film_atoms": 16, "film_atoms_near_the_least": 1, "near_means_within_angstrom": 0.35}, "Pt–Ba": {"least_angstrom": 3.29, "mean_angstrom": 3.84, "film_atoms": 16, "film_atoms_near_the_least": 6, "near_means_within_angstrom": 0.35}}, "in_the_top_angstrom_of_a_cell_of_the_bare_face": "2 F and 1 Ba", "area_angstrom2": 107.4, "film_principal_strains": [0.0305, -0.0241], "angle_as_laid_between_film_shortest_in_plane_bond_and_face_shortest_repeat_degrees": 15.8, "k_mesh": [4, 2, 1], "electron_barrier_with_HSE06_edges_eV": 5.13, "ceramic_HSE06_gap_on_its_mesh_eV": 8.87, "barrier_range_over_the_middle_atoms_eV": 0.62, "barrier_definition": "The bulk's HSE06 conduction edge, lined up on the electrostatic potential at the slab's middle atoms, less the slab's r²SCAN+rVV10 Fermi level. The range is the span of those atoms' line-ups. That span is between single sites of a thin, relaxed slab, and isn't the mean's error. In 173 test designs the innermost atoms alone moved the mean by at most about 0.25 eV.", "bulk_HSE06_and_r2SCAN_edges_seconds_on_16_CPUs": 5, "structure_relaxed_by_PET_MAD": {"cell_angstrom": [[4.357, 6.162, 0.0], [-13.071, 6.162, 0.0], [0.0, 0.0, 27.392]], "elements": ["F", "F", "F", "F", "Ba", "Ba", "Ba", "Ba", "F", "F", "F", "F", "F", "F", "F", "F", "Ba", "Ba", "Ba", "Ba", "F", "F", "F", "F", "F", "F", "F", "F", "Ba", "Ba", "Ba", "Ba", "F", "F", "F", "F", "F", "F", "F", "F", "Ba", "Ba", "Ba", "Ba", "F", "F", "F", "F", "Pt", "Pt", "Pt", "Pt", "Pt", "Pt", "Pt", "Pt", "Pt", "Pt", "Pt", "Pt", "Pt", "Pt", "Pt", "Pt", "Pt", "Pt", "Pt", "Pt", "Pt", "Pt", "Pt", "Pt", "Pt", "Pt", "Pt", "Pt", "Pt", "Pt", "Pt", "Pt", "Pt", "Pt", "Pt", "Pt", "Pt", "Pt", "Pt", "Pt", "Pt", "Pt", "Pt", "Pt", "Pt", "Pt", "Pt", "Pt", "Pt", "Pt", "Pt", "Pt", "Pt", "Pt", "Pt", "Pt", "Pt", "Pt", "Pt", "Pt", "Pt", "Pt", "Pt", "Pt"], "positions_angstrom": [[-6.535, 7.587, 5.513], [-2.178, 7.587, 5.513], [-10.891, 7.587, 5.513], [-2.178, 1.425, 5.513], [-8.714, 6.162, 5.547], [-4.357, 6.162, 5.547], [4.356, 6.162, 5.547], [-0.001, 6.162, 5.547], [-6.533, 10.894, 5.5], [-6.533, 4.732, 5.5], [2.181, 4.732, 5.5], [-2.176, 4.732, 5.5], [-8.714, 10.783, 7.596], [-8.714, 4.621, 7.596], [-0.0, 4.621, 7.596], [-4.357, 4.621, 7.596], [-6.535, 9.242, 7.596], [-6.535, 3.081, 7.596], [2.178, 3.081, 7.596], [-2.178, 3.081, 7.596], [-8.714, 7.702, 7.596], [-4.357, 7.702, 7.596], [-0.0, 1.54, 7.596], [-0.0, 7.702, 7.596], [-6.614, 7.726, 9.876], [-2.187, 7.716, 9.79], [-10.806, 7.7, 9.879], [-2.171, 1.534, 9.789], [-8.701, 6.126, 9.828], [-4.354, 6.169, 9.886], [-0.004, -0.005, 9.871], [-0.009, 6.167, 9.87], [-6.494, 10.791, 9.782], [-6.543, 4.636, 9.783], [2.167, 4.612, 9.797], [-2.19, 4.624, 9.794], [-8.705, 10.565, 11.816], [-8.705, 4.629, 11.959], [-0.003, 4.534, 11.944], [-4.364, 4.553, 11.96], [-6.458, 9.308, 11.937], [-2.162, 9.254, 11.895], [2.116, 3.115, 11.932], [-2.195, 3.079, 11.885], [-8.617, 7.798, 12.83], [-4.344, 7.819, 11.926], [-0.001, 1.613, 11.938], [-0.012, 7.791, 11.928], [-3.015, 9.141, 15.124], [0.52, 12.599, 15.071], [-0.296, 9.91, 15.078], [-4.963, 11.019, 15.039], [-5.73, 8.36, 15.121], [-2.181, 11.833, 15.063], [-7.669, 10.29, 15.096], [-4.169, 13.688, 14.95], [-9.569, 12.219, 15.077], [-6.027, 15.694, 15.148], [-6.884, 12.958, 15.07], [-11.473, 14.14, 15.104], [-12.291, 11.446, 15.081], [-8.762, 14.9, 15.084], [-14.181, 13.377, 15.082], [-10.643, 16.85, 15.104], [-1.839, 10.335, 17.382], [-2.65, 7.62, 17.38], [0.889, 11.094, 17.376], [-3.744, 12.283, 17.297], [-4.553, 9.564, 17.392], [-1.016, 13.014, 17.386], [-6.451, 11.472, 17.372], [-7.288, 8.774, 17.364], [-8.368, 13.396, 17.382], [-9.183, 10.706, 17.391], [-5.639, 14.162, 17.366], [-10.274, 15.322, 17.383], [-11.095, 12.62, 17.376], [-7.561, 16.084, 17.387], [-13.0, 14.564, 17.381], [-13.813, 11.864, 17.383], [-0.641, 11.488, 19.625], [-1.458, 8.792, 19.625], [-2.275, 6.096, 19.625], [-2.547, 13.413, 19.625], [-3.364, 10.718, 19.625], [-4.181, 8.022, 19.625], [-5.27, 12.643, 19.625], [-6.087, 9.947, 19.625], [-7.176, 14.569, 19.625], [-7.993, 11.873, 19.625], [-8.81, 9.177, 19.625], [-9.083, 16.494, 19.625], [-9.9, 13.798, 19.625], [-10.716, 11.103, 19.625], [-11.806, 15.724, 19.625], [-12.622, 13.028, 19.625], [-3.001, 9.177, 21.892], [0.539, 12.643, 21.892], [-0.278, 9.947, 21.892], [-4.907, 11.103, 21.892], [-5.724, 8.407, 21.892], [-2.184, 11.873, 21.892], [-7.63, 10.332, 21.892], [-4.09, 13.798, 21.892], [-9.536, 12.258, 21.892], [-5.996, 15.724, 21.892], [-6.813, 13.028, 21.892], [-11.442, 14.183, 21.892], [-12.259, 11.488, 21.892], [-8.72, 14.954, 21.892], [-14.166, 13.413, 21.892], [-10.626, 16.879, 21.892]]}, "structure_relaxed_by_DFT": {"cell_angstrom": [[4.357, 6.162, 0.0], [-13.071, 6.162, 0.0], [0.0, 0.0, 27.392]], "elements": ["F", "F", "F", "F", "Ba", "Ba", "Ba", "Ba", "F", "F", "F", "F", "F", "F", "F", "F", "Ba", "Ba", "Ba", "Ba", "F", "F", "F", "F", "F", "F", "F", "F", "Ba", "Ba", "Ba", "Ba", "F", "F", "F", "F", "F", "F", "F", "F", "Ba", "Ba", "Ba", "Ba", "F", "F", "F", "F", "Pt", "Pt", "Pt", "Pt", "Pt", "Pt", "Pt", "Pt", "Pt", "Pt", "Pt", "Pt", "Pt", "Pt", "Pt", "Pt", "Pt", "Pt", "Pt", "Pt", "Pt", "Pt", "Pt", "Pt", "Pt", "Pt", "Pt", "Pt", "Pt", "Pt", "Pt", "Pt", "Pt", "Pt", "Pt", "Pt", "Pt", "Pt", "Pt", "Pt", "Pt", "Pt", "Pt", "Pt", "Pt", "Pt", "Pt", "Pt", "Pt", "Pt", "Pt", "Pt", "Pt", "Pt", "Pt", "Pt", "Pt", "Pt", "Pt", "Pt", "Pt", "Pt", "Pt", "Pt"], "positions_angstrom": [[-6.535, 7.587, 5.513], [-2.178, 7.587, 5.513], [-10.891, 7.587, 5.513], [-2.178, 1.425, 5.513], [-8.714, 6.162, 5.547], [-4.357, 6.162, 5.547], [4.356, 6.162, 5.547], [-0.001, 6.162, 5.547], [-6.533, 10.894, 5.5], [-6.533, 4.732, 5.5], [2.181, 4.732, 5.5], [-2.176, 4.732, 5.5], [-8.714, 10.783, 7.596], [-8.714, 4.621, 7.596], [0.0, 4.621, 7.596], [-4.357, 4.621, 7.596], [-6.535, 9.242, 7.596], [-6.535, 3.081, 7.596], [2.178, 3.081, 7.596], [-2.178, 3.081, 7.596], [-8.714, 7.702, 7.596], [-4.357, 7.702, 7.596], [0.0, 1.54, 7.596], [0.0, 7.702, 7.596], [-6.616, 7.725, 9.878], [-2.179, 7.715, 9.791], [-10.797, 7.693, 9.885], [-2.168, 1.532, 9.797], [-8.692, 6.122, 9.804], [-4.347, 6.17, 9.872], [-0.001, -0.009, 9.858], [-0.004, 6.169, 9.864], [-6.487, 10.794, 9.785], [-6.537, 4.637, 9.786], [2.163, 4.613, 9.803], [-2.186, 4.629, 9.802], [-8.703, 10.532, 11.768], [-8.697, 4.651, 11.961], [0.013, 4.543, 11.944], [-4.352, 4.561, 11.947], [-6.44, 9.309, 11.915], [-2.15, 9.257, 11.874], [2.118, 3.109, 11.911], [-2.187, 3.082, 11.877], [-8.559, 7.766, 12.849], [-4.331, 7.829, 11.878], [-0.002, 1.604, 11.92], [-0.009, 7.79, 11.922], [-2.991, 9.216, 15.111], [0.55, 12.675, 15.052], [-0.268, 9.984, 15.062], [-4.918, 11.112, 15.05], [-5.694, 8.443, 15.117], [-2.155, 11.908, 15.083], [-7.632, 10.381, 15.093], [-4.119, 13.811, 14.961], [-9.539, 12.292, 15.066], [-6.004, 15.78, 15.132], [-6.837, 13.048, 15.078], [-11.446, 14.211, 15.096], [-12.266, 11.526, 15.055], [-8.723, 14.982, 15.071], [-14.156, 13.444, 15.058], [-10.616, 16.92, 15.09], [-1.831, 10.331, 17.352], [-2.652, 7.622, 17.342], [0.887, 11.096, 17.342], [-3.745, 12.258, 17.307], [-4.56, 9.564, 17.364], [-1.012, 13.017, 17.35], [-6.464, 11.471, 17.346], [-7.31, 8.76, 17.312], [-8.374, 13.406, 17.348], [-9.188, 10.72, 17.362], [-5.645, 14.166, 17.319], [-10.284, 15.331, 17.347], [-11.101, 12.629, 17.344], [-7.571, 16.1, 17.353], [-13.009, 14.564, 17.345], [-13.815, 11.87, 17.346], [-0.664, 11.454, 19.574], [-1.481, 8.758, 19.574], [-2.298, 6.063, 19.574], [-2.57, 13.38, 19.574], [-3.387, 10.684, 19.574], [-4.204, 7.988, 19.574], [-5.293, 12.609, 19.574], [-6.11, 9.914, 19.574], [-7.2, 14.535, 19.574], [-8.017, 11.839, 19.574], [-8.833, 9.144, 19.574], [-9.106, 16.46, 19.574], [-9.923, 13.765, 19.574], [-10.74, 11.069, 19.574], [-11.829, 15.69, 19.574], [-12.646, 12.994, 19.574], [-3.024, 9.144, 21.841], [0.516, 12.609, 21.841], [-0.301, 9.914, 21.841], [-4.93, 11.069, 21.841], [-5.747, 8.373, 21.841], [-2.207, 11.839, 21.841], [-7.653, 10.299, 21.841], [-4.114, 13.765, 21.841], [-9.56, 12.224, 21.841], [-6.02, 15.69, 21.841], [-6.836, 12.994, 21.841], [-11.466, 14.15, 21.841], [-12.282, 11.454, 21.841], [-8.743, 14.92, 21.841], [-14.189, 13.38, 21.841], [-10.649, 16.845, 21.841]]}, "notes_on_the_results": {"warnings": ["The ceramic's top, from which the height is taken, is at its highest F, and 0.93 Å above the bare face's. Of the atoms in its outer 1 Å, 1 of 8 F has risen by 0.94 Å and 1 of 8 F has sunk by 0.15 Å. The rest have kept their heights within 0.1 Å."]}, "run_times": ["search of a film's placings with PET-MAD (112 atoms): 71 s on 16 vCPUs (AMD EPYC).", "r²SCAN+rVV10 relaxation of a slab, 5 runs (48 to 112 atoms): 53 to 563 s each on 16 vCPUs (AMD EPYC).", "r²SCAN+rVV10 levels of a slab (112 atoms): 212 s on 16 vCPUs (Intel Xeon)."]}